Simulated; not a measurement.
{"formula": "BaIn4", "space_group": "I4/mmm", "property": "surface energy and work function", "of": {"face": "(1 0 1)", "termination": "half a plane of Ba, with In at 1.16 Å beneath it as cut"}, "method": {"name": "r²SCAN on a slab", "program": "dft", "known_error": "In our r²SCAN tests, work functions were 0.2 eV too low on average and up to 0.7 (37 faces of 16 crystals), and five elements' mean surface energies within 21% of measurement; compounds' are untested."}, "notes": ["The surface stress is rough: in our test on one face of a metal, it went from 0.8 to 1.9 N/m with the mesh and the thickness.", "The cut leaves half of one plane on each side, and a face that ends in a whole plane can have very different values.", "The cut breaks 24.4 Ba–In (3.81 to 3.93 Å) and 12.2 In–In (2.97 to 3.54 Å) bonds per nm², for the two new faces together.", "The slab is bare and stoichiometric. A learned potential (PET-OMat) chose its cut and starting positions, from which r²SCAN relaxed it. A reconstruction may have been missed, and no other thickness was tried."], "caution": "The crystal's structure or ground state is in some doubt; see the notes after the results.", "values": {"surface_energy_J_per_m2": 0.59, "work_function_eV": 3.0, "tensile_surface_stress_averaged_over_directions_N_per_m": 0.7, "outer_atoms_move_out_from_slab_middle_A": {"Ba": -0.41}}, "structure": {"cell": {"a": 5.006, "c": 12.103}, "sites": [["Ba", "2a", 0, 0, 0], ["In", "4d", 0, 0.5, 0.25], ["In", "4e", 0, 0, 0.3828]], "relaxed_in": "r²SCAN", "starting_structure": "a calculated one from the Materials Project", "slab": {"atoms": 30, "thickness_A": 13.9, "surface_cell": {"a": 5.01, "b": 13.1, "gamma": 90.0}}}, "ground_state": {"method": "r²SCAN", "program": "dft", "energy_above_hull_meV_per_atom": 0, "magnetic_order": "none"}, "notes_on_the_results": {"notes": ["Another cut of this face gives 0.63 J/m², as the mean of its two sides.", "The remaining notes are on the crystal's structure and ground state.", "Learned potentials relaxed some other structures of this formula and put them higher, and DFT didn't calculate them, so one may still be lower."]}, "run_times": {"this_property": ["The learned potential PET-OMat, first guess at the structure, which DFT may not use (5 atoms): 9 s on 4 vCPUs (AMD EPYC).", "The learned potential PET-OMat, screening and relaxations of candidate slabs, 3 runs (at most 112 atoms): from 33 s (1 face) to 2.2 min (12 faces) on 16 vCPUs, summing to 3.3 min.", "r²SCAN relaxation in a fixed cell, 5 runs (cell with vacuum): from 24 s to 58 s (both of those: 15 atoms, 64 k-points, 5 steps) on 16 vCPUs (AMD EPYC), summing to 3.6 min.", "r²SCAN single point, 7 runs: from 20 s (15 atoms, 121 k-points, cell with vacuum) to 55 s (25 atoms, 64 k-points, cell with vacuum) on 16 vCPUs (AMD EPYC), summing to 4.3 min.", "r²SCAN single point, 3 runs (5 atoms): from 20 s (11×11×11 k-mesh) to 82 s (1,408 k-points) on 4 vCPUs (AMD EPYC), summing to 2.5 min.", "Together these used 3.2 vCPU-hours.", "These runs were for 5 cuts of its faces together."]}}